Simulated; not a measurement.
{"series": "Core levels after adsorption of the compounds MF4 on bare Ru(0001)", "what_changes": "the central atom M", "about": "These values are gathered from the members' own records, and the series may have further members that aren't given here. A pair of members is compared in the methods that have both. The methods disagree on it if two put it in opposite orders, each by more than any stated margin, and it's otherwise too close to tell if one is within that margin. Signs are counted likewise. A percentage is null where the mean size is within the margin. Agreement between methods doesn't show that they're right.", "quantities": [{"quantity": "shift of the named atom's line from the free molecule's, in eV", "methods_and_checks": ["Plane-wave PAW DFT in VASP 6.6.1, as the difference of total energies with and without a core hole, corrected on a surface for the hole's periodic images. Each functional takes the same structure, which r²SCAN+rVV10 in our DFT code relaxed, mostly from a learned potential's proposal. Each element's binding energies are tied to one measured line, so the functionals' agreement on their size shows little, and it's their changes between members that test them. The runs have a frozen core, and on our test molecules r²SCAN's 2p shifts of Al, Si, P and S were on average 6 to 7% larger than all-electron PySCF's, by up to 0.6 eV, and some metals' were off by as large a share or more. A small shift whose initial- and final-state parts nearly cancel can be off by a larger one. A member with unlike atoms of an element gives the sort that its note names. Unless the quantity names an element, that atom can be of another element from one member to the next, as the one that binds comes first. Outside metals each face has its own zero, its vacuum level, so a change of binding energy between faces includes that of their potentials, and spectra wouldn't show it as it stands. Members can differ in their site and coverage, and their own records have the known errors."], "members": [{"member": "SF4", "note": "2p3/2 of S in SF4, bonded to 4 F, and to 2 Ru of the surface; counted from free SF4's S bonded to 4 F; its sort is unchecked against measurements", "r²SCAN": -5.97, "RPBE": -5.86, "PBEsol": -5.61}, {"member": "TiF4", "note": "2p3/2 of Ti in TiF4, bonded to 4 F, and to Ru of the surface; counted from free TiF4's Ti bonded to 4 F; its own record has a doubt; its sort is unchecked against measurements. The runs have no spin, and for such a Ti cases with and without spin compare poorly.", "RPBE": -6.34, "PBEsol": -6.08}, {"member": "HfF4", "note": "4f7/2 of Hf in HfF4, bonded to 4 F, and to Ru of the surface; counted from free HfF4's Hf bonded to 4 F; its sort is unchecked against measurements", "r²SCAN": -4.37, "RPBE": -4.27, "PBEsol": -4.11}]}, {"quantity": "F 1s binding energy from the Fermi level, in eV", "methods_and_checks": ["Plane-wave PAW DFT in VASP 6.6.1, as the difference of total energies with and without a core hole, corrected on a surface for the hole's periodic images. Each functional takes the same structure, which r²SCAN+rVV10 in our DFT code relaxed, mostly from a learned potential's proposal. Each element's binding energies are tied to one measured line, so the functionals' agreement on their size shows little, and it's their changes between members that test them. The runs have a frozen core, and on our test molecules r²SCAN's 2p shifts of Al, Si, P and S were on average 6 to 7% larger than all-electron PySCF's, by up to 0.6 eV, and some metals' were off by as large a share or more. A small shift whose initial- and final-state parts nearly cancel can be off by a larger one. A member with unlike atoms of an element gives the sort that its note names. Unless the quantity names an element, that atom can be of another element from one member to the next, as the one that binds comes first. Outside metals each face has its own zero, its vacuum level, so a change of binding energy between faces includes that of their potentials, and spectra wouldn't show it as it stands. Members can differ in their site and coverage, and their own records have the known errors."], "members": [{"member": "SF4", "note": "1s of F in SF4, bonded to S, and to Ru of the surface; its sort is unchecked against measurements", "r²SCAN": 683.82, "RPBE": 683.77, "PBEsol": 683.87}, {"member": "TiF4", "note": "1s of F in TiF4, bonded to Ti, and to Ru of the surface; the mean of 2 at 683.74 and 1 at 684.11 in r²SCAN; its sort is unchecked against measurements", "r²SCAN": 683.86, "RPBE": 683.8, "PBEsol": 683.89}, {"member": "HfF4", "note": "1s of F in HfF4, bonded to Hf, and to Ru of the surface; its sort is unchecked against measurements", "r²SCAN": 684.05, "RPBE": 683.99, "PBEsol": 684.06}], "agreement": {"margin": 0.1, "all methods": {"on_each_member's_sign": {"agree": 3, "disagree": 0}, "on_each_pair's_order": {"agree": 2, "disagree": 0, "too_close_to_tell": 1}}, "RPBE against r²SCAN": {"on_each_member's_sign": {"agree": 3, "disagree": 0}, "on_each_pair's_order": {"agree": 2, "disagree": 0, "too_close_to_tell": 1}, "mean_difference": -0.0567, "mean_absolute_difference_as_percent_of_the_mean_size": 0.0, "mean_absolute_difference_in_changes_between_members_as_percent_of_their_mean_size": 4.3}, "PBEsol against r²SCAN": {"on_each_member's_sign": {"agree": 3, "disagree": 0}, "on_each_pair's_order": {"agree": 2, "disagree": 0, "too_close_to_tell": 1}, "mean_difference": 0.03, "mean_absolute_difference_as_percent_of_the_mean_size": 0.0, "mean_absolute_difference_in_changes_between_members_as_percent_of_their_mean_size": 17.4}}}, {"quantity": "shift from the substrate's own line, of a surface atom that the species has changed, in eV", "methods_and_checks": ["Plane-wave PAW DFT in VASP 6.6.1, as the difference of total energies with and without a core hole, corrected on a surface for the hole's periodic images. Each functional takes the same structure, which r²SCAN+rVV10 in our DFT code relaxed, mostly from a learned potential's proposal. Each element's binding energies are tied to one measured line, so the functionals' agreement on their size shows little, and it's their changes between members that test them. The runs have a frozen core, and on our test molecules r²SCAN's 2p shifts of Al, Si, P and S were on average 6 to 7% larger than all-electron PySCF's, by up to 0.6 eV, and some metals' were off by as large a share or more. A small shift whose initial- and final-state parts nearly cancel can be off by a larger one. A member with unlike atoms of an element gives the sort that its note names. Unless the quantity names an element, that atom can be of another element from one member to the next, as the one that binds comes first. Outside metals each face has its own zero, its vacuum level, so a change of binding energy between faces includes that of their potentials, and spectra wouldn't show it as it stands. Members can differ in their site and coverage, and their own records have the known errors."], "members": [{"member": "SF4", "note": "3d5/2 of surface Ru bonded to 9 Ru, and to F of the species; its sort is unchecked against measurements", "r²SCAN": -0.2, "RPBE": -0.2, "PBEsol": -0.17}, {"member": "TiF4", "note": "3d5/2 of surface Ru bonded to 9 Ru, and to F of the species; its sort is unchecked against measurements", "r²SCAN": -0.16, "RPBE": -0.16, "PBEsol": -0.13}, {"member": "HfF4", "note": "3d5/2 of surface Ru bonded to 9 Ru, and to F of the species; its sort is unchecked against measurements", "r²SCAN": -0.17, "RPBE": -0.18, "PBEsol": -0.15}], "agreement": {"margin": 0.1, "all methods": {"on_each_member's_sign": {"agree": 3, "disagree": 0}, "on_each_pair's_order": {"agree": 0, "disagree": 0, "too_close_to_tell": 3}}, "RPBE against r²SCAN": {"on_each_member's_sign": {"agree": 3, "disagree": 0}, "on_each_pair's_order": {"agree": 0, "disagree": 0, "too_close_to_tell": 3}, "mean_difference": -0.00333, "mean_absolute_difference_as_percent_of_the_mean_size": 1.9, "mean_absolute_difference_in_changes_between_members_as_percent_of_their_mean_size": null}, "PBEsol against r²SCAN": {"on_each_member's_sign": {"agree": 3, "disagree": 0}, "on_each_pair's_order": {"agree": 0, "disagree": 0, "too_close_to_tell": 3}, "mean_difference": 0.0267, "mean_absolute_difference_as_percent_of_the_mean_size": 15.1, "mean_absolute_difference_in_changes_between_members_as_percent_of_their_mean_size": null}}}]}